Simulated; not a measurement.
{"formula": "SrLa3Cr4O12", "space_group": "Cm", "property": "magnetic ground state among collinear orders", "method": {"name": "r²SCAN", "program": "dft", "known_error": "On oxides and halides that come out as metals without a U in our tests, it told rightly whether a magnet has a net moment or is an antiferromagnet in 25 of 44, and gave moments to 32 of 38 that have no magnetic order. Its competing phases and elements may have used any of our builds. Put on one zero, their energies agreed within 0.13 meV per atom in nine of ten, but about one magnetic run in fifty ended in another state."}, "notes": ["The moments are spins alone, and a site's is that within a sphere whose radius is about 0.4 of its atom's shortest bond.", "A label such as Cr2 counts that element's sites, in the structure's order.", "Plain r²SCAN's moments in the antiferromagnetic metals that we tested were about right where the measured ones are large, but 1 to 2 μB too high where those are about 2 μB or less. Plain r²SCAN also gives moments, small or large, to many metals that have no magnetic order.", "Without a U, r²SCAN can turn an insulating oxide or halide with moments into a metal."], "caution": "Some of these results are doubtful; see the notes after them.", "values": {"magnetic_order": "antiferromagnetic", "kind_of_order_is_decided_in_this_method": true, "net_moment_μB_per_formula_unit": 0.0, "site_moments_μB": {"Cr2": [2.16, -2.16], "Cr1": [2.14, -2.14]}, "list_of_orders": [{"order": "spins opposed in none of the Cr1–Cr2 pairs at 3.85 Å, all of the Cr1–Cr1 pairs at 3.87 Å, all of the Cr2–Cr2 pairs at 3.87 Å, none of the Cr1–Cr2 pairs at 3.89 Å, all at 5.43 Å and all at 5.46 Å", "energy_meV_per_magnetic_atom": -50}, {"order": "the ground state's order (spins opposed in all of the Cr1–Cr2 pairs at 3.85 Å, half of the Cr1–Cr1 pairs at 3.87 Å, half of the Cr2–Cr2 pairs at 3.87 Å, all of the Cr1–Cr2 pairs at 3.89 Å, none at 5.43 Å and 2/3 at 5.46 Å)", "energy_meV_per_magnetic_atom": -48}, {"order": "spins opposed in all of the Cr1–Cr2 pairs at 3.85 Å, half of the Cr1–Cr1 pairs at 3.87 Å, half of the Cr2–Cr2 pairs at 3.87 Å, all of the Cr1–Cr2 pairs at 3.89 Å, all at 5.43 Å and 1/3 at 5.46 Å", "energy_meV_per_magnetic_atom": -48}, {"order": "spins opposed in all of the Cr1–Cr2 pairs at 3.85 Å, all of the Cr1–Cr1 pairs at 3.87 Å, all of the Cr2–Cr2 pairs at 3.87 Å, all of the Cr1–Cr2 pairs at 3.89 Å, none at 5.43 Å and none at 5.46 Å", "energy_meV_per_magnetic_atom": -39}, {"order": "parallel spins", "energy_meV_per_magnetic_atom": 0}]}, "structure": {"cell": {"a": 7.776, "b": 7.648, "c": 7.764, "beta": 90.49}, "sites": [["Sr", "2a", 0, 0, 0], ["La", "2a", 0.0001, 0, 0.5049], ["La", "2a", 0.4977, 0, 0.0048], ["La", "2a", 0.5055, 0, 0.5015], ["Cr", "4b", 0.2515, 0.2501, 0.2507], ["Cr", "4b", 0.2513, 0.2501, 0.7534], ["O", "2a", 0.2282, 0, 0.2901], ["O", "2a", 0.2831, 0, 0.7193], ["O", "2a", 0.7152, 0, 0.7805], ["O", "2a", 0.7717, 0, 0.2244], ["O", "4b", 0.0011, 0.279, 0.2551], ["O", "4b", 0.0015, 0.2208, 0.7446], ["O", "4b", 0.2516, 0.2841, 0.5022], ["O", "4b", 0.2556, 0.2178, 0.0017]], "relaxed_in": "r²SCAN", "starting_structure": "a calculated one from the Materials Project"}, "ground_state": {"method": "r²SCAN", "program": "dft", "energy_above_hull_meV_per_atom": 0}, "notes_on_the_results": {"notes": ["By their coarse meshes of k-points, the list's energies can be several meV off.", "The crystal's relaxation began in space group P1 with 20 atoms in the primitive cell, and ended within 0.03 Å of the higher symmetry of space group Cm.", "Spins are parallel out to 3.82 Å, and opposed in all of the Cr1–Cr2 pairs at 3.86 Å and in all of the Cr1–Cr1 pairs at 3.89 Å. The spins form alternating (1 0 −1) layers, 2.8 Å apart. The pairs that O bridges at over 140° are Cr–O–Cr at 3.82 Å (158 to 165°), all parallel; and Cr–O–Cr at 3.86 to 3.90 Å (165 to 167°), all opposed.", "This is the lowest state found from 19 collinear starts. The list's distances and energies, per Cr, are from rougher runs with fewer k-points, on the structure relaxed from parallel spins. With the two compared states relaxed and with the full k-points, this state lies 56 meV per Cr below parallel spins. The order that is lowest in the list has no final run to set against this one, so the pattern of the opposed spins is in doubt. The list leaves out further states, from −39 up.", "The ground state's Fermi level lies about 0.3 eV below a gap of about 1.7 eV, with 2 holes between them for every 40 atoms. A functional without exact exchange, or a high symmetry, can spread out a carrier that the real crystal traps."]}}